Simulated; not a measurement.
{"formula": "SrZnCr2O8", "space_group": "R-3", "property": "Bader charges", "method": {"name": "r²SCAN, with Bader's analysis of the density", "program": "our DFT code", "known_error": "In our tests on over 100 crystals, our DFT code's and VASP's mean charges of an element differed by 0.01 e in the median, and by about 0.3 e at most, in perchlorates, where our DFT code's match a calculation with all the electrons."}, "notes": ["A Bader charge is not an oxidation state: in a salt it's usually smaller, and in an alloy it also counts how the atoms share the space.", "Our own script averages the atoms' charges, and gives any maximum of the density on a bond between two like atoms of a non-metal or metalloid to those atoms.", "The remaining notes are on the crystal's structure and ground state.", "In a chromate or an alkali metal's vanadate, the gap in r²SCAN can be too wide, as four were by 15 to 23% in our tests."], "structure": {"cell": {"a": 4.942, "c": 21.177}, "sites": [["Sr", "3a", 0, 0, 0], ["Zn", "3b", 0, 0, 0.5], ["Cr", "6c", 0, 0, 0.2468], ["O", "6c", 0, 0, 0.3241], ["O", "18f", 0.0033, 0.3198, 0.2246]], "relaxed_in": "r²SCAN", "starting_structure": "a calculated one from the Alexandria database"}, "values": {"mean_charges_e": {"Sr": 1.71, "Zn": 1.48, "Cr": 2.17, "O": -0.94}, "mean_basin_volumes_Å3": {"Sr": 17.4, "Zn": 8.5, "Cr": 7.0, "O": 13.7}}, "ground_state": {"method": "r²SCAN", "program": "our DFT code", "energy_above_hull_meV_per_atom": 55, "magnetic_order": "none"}, "run_times": {"this_property": ["Our DFT code, r²SCAN single point with Bader charges (12 atoms, 256 k-points): 20 s on 4 vCPUs (AMD EPYC)."]}}